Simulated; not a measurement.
{"formula": "Sn6Br5Cl7", "space_group": "Amm2", "property": "Bader charges", "method": {"name": "r²SCAN+rVV10, with Bader's analysis of the density", "program": "our DFT code", "known_error": "In our tests on over 100 crystals, our DFT code's and VASP's mean charges of an element differed by 0.01 e in the median, and by about 0.3 e at most, in perchlorates, where our DFT code's match a calculation with all the electrons."}, "notes": ["Sites are numbered by element in the order of the structure's list, and are given only where an element's atoms differ by 0.05 e or more.", "A Bader charge is not an oxidation state: in a salt it's usually smaller, and in an alloy it also counts how the atoms share the space.", "Our own script averages the atoms' charges, and gives any maximum of the density on a bond between two like atoms of a non-metal or metalloid to those atoms.", "The values leave out spin–orbit coupling.", "The remaining notes are on the crystal's structure and ground state.", "The gap of a halide in r²SCAN+rVV10 is typically 25 to 35% too narrow, by our tests."], "structure": {"cell": {"a": 13.186, "b": 9.206, "c": 9.817}, "sites": [["Sn", "2a", 0, 0, 0], ["Sn", "2b", 0.5, 0, 0.4929], ["Sn", "4c", 0.1635, 0, 0.4782], ["Sn", "4c", 0.3327, 0, 0.986], ["Br", "2a", 0, 0, 0.6694], ["Br", "4c", 0.3087, 0, 0.6905], ["Br", "4c", 0.3515, 0, 0.2872], ["Cl", "2a", 0, 0, 0.2641], ["Cl", "4e", 0.5, 0.196, 0.9637], ["Cl", "8f", 0.1673, 0.1964, 1.0092]], "relaxed_in": "r²SCAN+rVV10", "starting_structure": "a calculated one from the Alexandria database"}, "values": {"mean_charges_e": {"Sn": 1.3, "Br": -0.6, "Cl": -0.69}, "charges_of_unlike_sites_e": {"Sn1": 1.35, "Sn2": 1.26, "Sn3": 1.28, "Sn4": 1.33}, "mean_basin_volumes_Å3": {"Sn": 23.6, "Br": 40.7, "Cl": 34.1}}, "ground_state": {"method": "r²SCAN+rVV10", "program": "our DFT code", "energy_above_hull_meV_per_atom": 84, "magnetic_order": "none"}, "run_times": {"this_property": ["Our DFT code, r²SCAN+rVV10 single point with Bader charges (18 atoms, 64 k-points): 13 s on 16 vCPUs (AMD EPYC)."]}}